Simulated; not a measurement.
{"formula": "VCr2Ru", "space_group": "F-43m", "property": "magnetic ground state among collinear orders", "method": {"name": "r²SCAN", "program": "dft", "known_error": "On metals of V to Ni other than oxides and halides in our tests, it told rightly whether a magnet has a net moment or is an antiferromagnet in 82 of 96, made strong magnets' net moments 14% too large on average, and gave moments to 13 of 22 that have no magnetic order. Its competing phases and elements may have used any of our builds. Put on one zero, their energies agreed within 0.13 meV per atom in nine of ten, but about one magnetic run in fifty ended in another state."}, "notes": ["The moments are spins alone, and a site's is that within a sphere whose radius is about 0.4 of its atom's shortest bond.", "A label such as Cr1 counts that element's sites, in the structure's order.", "The polarisation is averaged over about 0.1 eV.", "Moments that are too large can reverse the polarisation's sign, as they do in iron.", "r²SCAN puts the magnetic metals Cr, Fe and Co too low in energy beside many of their compounds, so one that has been made can seem unstable, most of all where that element is among its competing phases.", "In our tests r²SCAN made most magnetic metals' net moments too large, a few by over half. A weak moment can be several times too large, and even a large one may not be real."], "caution": "Some of these results are doubtful; see the notes after them.", "structure": {"cell": {"a": 5.964}, "sites": [["V", "4a", 0, 0, 0], ["Cr", "4b", 0.5, 0.5, 0.5], ["Cr", "4c", 0.25, 0.25, 0.25], ["Ru", "4d", 0.75, 0.75, 0.75]], "relaxed_in": "r²SCAN", "starting_structure": "a calculated one from the Open Quantum Materials Database"}, "values": {"magnetic_order": "ferrimagnetic", "kind_of_order_is_decided_in_this_method": true, "net_moment_μB_per_formula_unit": 1.03, "magnetisation_T": 0.23, "site_moments_μB": {"V": 1.21, "Cr1": 2.49, "Cr2": -2.4, "Ru": -0.36}, "spin_polarisation_at_fermi_level_percent": 83, "list_of_orders": [{"order": "the ground state's order (spins opposed in all of the Cr2–V pairs at 2.58 Å)", "energy_meV_per_magnetic_atom": -245}, {"order": "spins opposed in 3/4 of the Cr2–V pairs at 2.58 Å (0.3 μB on V)", "energy_meV_per_magnetic_atom": -69}, {"order": "no moments", "energy_meV_per_magnetic_atom": 0}]}, "ground_state": {"method": "r²SCAN", "program": "dft", "energy_above_hull_meV_per_atom": 97}, "notes_on_the_results": {"notes": ["By their coarse meshes of k-points, the list's energies can be several meV off.", "Spins are opposed in all of the Cr1–Cr2 pairs at 2.58 Å and in all of the Cr2–V pairs at 2.58 Å.", "This is the lowest state found from 21 collinear starts. The list's distances and energies, per V or Cr atom, are from rougher runs with fewer k-points, on one structure close to the final one. With the two compared states relaxed and with the full k-points, this state lies 183 meV per V or Cr atom below the state without moments."]}}